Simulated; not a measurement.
{"formula": "Ni2MnGa", "space_group": "C2/m", "property": "orbital make-up of the electronic states", "method": {"name": "r²SCAN, with Löwdin's projections of the states", "program": "our DFT code", "known_error": "In our tests on 61 crystals, our DFT code and VASP agreed within 0.05 eV on a centre and 1 point on a share nine times in ten, but another choice of orbitals often changes a share by 10 to 60% of itself, and typically moves a centre by 0.1 eV, or by 0.3 for an early metal's d and 0.7 for a metal's p."}, "notes": ["Our DFT code projects the states on free atoms' orbitals, made orthogonal by Löwdin's method, and our own script averages over energy, so counts and shares are approximate.", "A shell's centre is the mean energy of the middle 80% of its filled states, over all its element's atoms, and its marks are the means around their 10% and 90% points. Its count includes its share of the bonds, so a formally empty shell has one too.", "Energies are from the Fermi level, and states are counted down to −12 eV, or −17 for Ga 4s and Ga 4p. A shell may have gaps between its marks, so its centre is a mean and needn't be a level. Weight in a distant band can pull a mark far out, and the centre too.", "Densities of states are of both spins, and are converged to about 5%, except beside narrow peaks and in dips. Those at the Fermi level are averaged over about 0.1 eV, so beside a steep edge they take in its tail.", "The rest of the states lies in shells that aren't named, such as most elements' outer s, or in no orbital, as between the atoms. Most metals' empty p shells aren't projected on, so their neighbours' counts and shares take in part of that weight.", "The remaining notes are on the crystal's structure and ground state.", "r²SCAN can give a metal moments that are too large, or that the real one lacks, and can choose the wrong order."], "structure": {"cell": {"a": 21.205, "b": 5.497, "c": 4.191, "beta": 101.51}, "sites": [["Ni", "4g", 0, 0.2498, 0], ["Ni", "8j", 0.1002, 0.2501, 0.6744], ["Ni", "8j", 0.1997, 0.2499, 0.2414], ["Mn", "2c", 0, 0, 0.5], ["Mn", "4i", 0.2003, 0, 0.738], ["Mn", "4i", 0.4003, 0, 0.8329], ["Ga", "2d", 0, 0.5, 0.5], ["Ga", "4i", 0.1, 0, 0.1674], ["Ga", "4i", 0.3001, 0, 0.2623]], "relaxed_in": "r²SCAN", "starting_structure": "a calculated one from the Open Quantum Materials Database"}, "values": {"filled_shells": {"Ni 3d": {"electrons_per_atom": 8.9, "centre_eV": -2.33, "lower_mark_eV": -4.0, "upper_mark_eV": -1.2}, "Mn 3d": {"electrons_per_atom": 5.6, "centre_eV": -2.91, "lower_mark_eV": -4.8, "upper_mark_eV": -1.2}, "Ga 4s": {"electrons_per_atom": 1.3, "centre_eV": -7.76, "lower_mark_eV": -9.7, "upper_mark_eV": -3.3}, "Ga 4p": {"electrons_per_atom": 2.8, "centre_eV": -4.04, "lower_mark_eV": -6.7, "upper_mark_eV": -1.1}}, "states_at_the_fermi_level_per_eV_per_atom": 0.33, "mean_states_per_eV_per_atom_in_ranges_from_the_fermi_level": {"−1.5 to 0 eV": 0.75, "−0.3 to 0 eV": 0.46, "0 to 0.3 eV": 0.32, "0 to 1.5 eV": 0.44}, "shares_at_the_fermi_level_percent": {"Ni 3d": 45, "Ga 4p": 20, "Mn 3d": 20, "Ga 4s": 3, "the rest": 12}, "states_at_the_fermi_level_per_eV_per_atom_of_its_element": {"Ni 3d": 0.3, "Mn 3d": 0.26, "Ga 4s": 0.04, "Ga 4p": 0.26}}, "ground_state": {"method": "r²SCAN", "program": "our DFT code", "energy_above_hull_meV_per_atom": 0, "magnetic_order": "ferromagnetic"}, "notes_on_the_results": {"notes": ["Within 1.5 eV of the Fermi level the density of states, per eV and atom and averaged over about 0.1 eV, is highest (2.05) at the lower end of that range. Within 1.5 eV of the Fermi level it is lowest (0.28) at +0.10 eV."]}, "run_times": {"this_property": ["Our DFT code, r²SCAN single point with density of states (20 atoms, 441 k-points, 2,704-point k-mesh for the density of states, spin-polarised): 7.1 min on 16 vCPUs (AMD EPYC)."]}}